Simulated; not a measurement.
{"formula": "Sb2O2(Se2O5)(SeO3)2", "space_group": "Pc", "property": "electric field gradients and quadrupole couplings", "method": {"name": "r²SCAN", "program": "dft", "known_error": "In our tests on 74 crystals, 83 quadrupole couplings of various elements lay typically 10% from the measured ones, and within 25% four times in five, though small ones can be far off."}, "notes": ["The gradients are for atoms at rest. Vzz is the tensor's principal value of largest size. A coupling is the size of eQVzz/h, for the isotope's tabulated quadrupole moment Q (Stone, IAEA, INDC(NDS)-0833, 2021). A site's number counts its element's sites in the structure's order.", "Spin–orbit coupling is left out, which can move the gradients at and beside Sb. In our tests it moved some heavy elements' by next to nothing, and Bi's in Bi₂Se₃ by over half.", "The remaining notes are on the crystal's structure and ground state.", "The gap in r²SCAN is typically 20 to 30% too narrow, by our tests."], "values": {"sites": {"Sb1": {"Vzz_1e21_V_per_m2": -13.1, "asymmetry": 0.45, "Vzz_axis": "towards a neighbouring O", "isotope": "121Sb", "quadrupole_coupling_size_MHz": 173, "highest_NQR_line_MHz": 49.9}, "Sb2": {"Vzz_1e21_V_per_m2": -14.0, "asymmetry": 0.59, "Vzz_axis": "towards a neighbouring O", "isotope": "121Sb", "quadrupole_coupling_size_MHz": 183, "highest_NQR_line_MHz": 51.9}, "Se1": {"Vzz_1e21_V_per_m2": -37.0, "asymmetry": 0.1}, "Se2": {"Vzz_1e21_V_per_m2": -36.8, "asymmetry": 0.1}, "Se3": {"Vzz_1e21_V_per_m2": -39.6, "asymmetry": 0.27}, "Se4": {"Vzz_1e21_V_per_m2": -40.0, "asymmetry": 0.29}, "O1": {"Vzz_1e21_V_per_m2": 15.0, "asymmetry": 0.39, "isotope": "17O", "quadrupole_coupling_size_MHz": 9.31, "highest_NQR_line_MHz": 2.72}, "O2": {"Vzz_1e21_V_per_m2": 15.8, "asymmetry": 0.42, "isotope": "17O", "quadrupole_coupling_size_MHz": 9.79, "highest_NQR_line_MHz": 2.84}, "O3": {"Vzz_1e21_V_per_m2": 16.8, "asymmetry": 0.27, "isotope": "17O", "quadrupole_coupling_size_MHz": 10.4, "highest_NQR_line_MHz": 3.08}, "O4": {"Vzz_1e21_V_per_m2": 16.8, "asymmetry": 0.28, "isotope": "17O", "quadrupole_coupling_size_MHz": 10.4, "highest_NQR_line_MHz": 3.08}, "O5": {"Vzz_1e21_V_per_m2": 15.8, "asymmetry": 0.4, "isotope": "17O", "quadrupole_coupling_size_MHz": 9.81, "highest_NQR_line_MHz": 2.86}, "O6": {"Vzz_1e21_V_per_m2": 15.3, "asymmetry": 0.43, "isotope": "17O", "quadrupole_coupling_size_MHz": 9.46, "highest_NQR_line_MHz": 2.74}, "O7": {"Vzz_1e21_V_per_m2": 15.5, "asymmetry": 0.44, "isotope": "17O", "quadrupole_coupling_size_MHz": 9.58, "highest_NQR_line_MHz": 2.77}, "O8": {"Vzz_1e21_V_per_m2": 14.8, "asymmetry": 0.45, "isotope": "17O", "quadrupole_coupling_size_MHz": 9.17, "highest_NQR_line_MHz": 2.65}, "O9": {"Vzz_1e21_V_per_m2": 13.4, "asymmetry": 0.21, "isotope": "17O", "quadrupole_coupling_size_MHz": 8.31, "highest_NQR_line_MHz": 2.47}, "O10": {"Vzz_1e21_V_per_m2": 14.5, "asymmetry": 0.76, "isotope": "17O", "quadrupole_coupling_size_MHz": 8.97, "highest_NQR_line_MHz": 2.47}, "O11": {"Vzz_1e21_V_per_m2": 13.5, "asymmetry": 0.24, "isotope": "17O", "quadrupole_coupling_size_MHz": 8.36, "highest_NQR_line_MHz": 2.48}, "O12": {"Vzz_1e21_V_per_m2": 14.8, "asymmetry": 0.5, "isotope": "17O", "quadrupole_coupling_size_MHz": 9.13, "highest_NQR_line_MHz": 2.62}, "O13": {"Vzz_1e21_V_per_m2": 15.7, "asymmetry": 0.46, "isotope": "17O", "quadrupole_coupling_size_MHz": 9.73, "highest_NQR_line_MHz": 2.81}}}, "structure": {"cell": {"a": 11.117, "b": 6.852, "c": 7.29, "beta": 105.65}, "sites": [["Sb", "2a", 0, 0.0002, 0], ["Sb", "2a", 0.3522, 0.4981, 0.9351], ["Se", "2a", 0.0196, 0.4277, 0.7643], ["Se", "2a", 0.333, 0.0709, 0.1725], ["Se", "2a", 0.6673, 0.4346, 0.1372], ["Se", "2a", 0.688, 0.0177, 0.5036], ["O", "2a", 0.0012, 0.0938, 0.2495], ["O", "2a", 0.0347, 0.2784, 0.5817], ["O", "2a", 0.1709, 0.4452, 0.897], ["O", "2a", 0.1817, 0.0543, 0.0385], ["O", "2a", 0.319, 0.2222, 0.3541], ["O", "2a", 0.3479, 0.4064, 0.6833], ["O", "2a", 0.387, 0.2183, 0.0212], ["O", "2a", 0.5338, 0.4543, 0.4876], ["O", "2a", 0.5806, 0.0766, 0.3119], ["O", "2a", 0.6826, 0.2475, 0.9682], ["O", "2a", 0.7693, 0.4134, 0.5959], ["O", "2a", 0.8184, 0.0507, 0.4122], ["O", "2a", 0.9672, 0.2797, 0.9156]], "relaxed_in": "r²SCAN", "starting_structure": "a guess, made by putting other elements into another crystal's structure, and relaxing or resizing it with learned potentials"}, "ground_state": {"method": "r²SCAN", "program": "dft", "energy_above_hull_meV_per_atom": 0, "magnetic_order": "none"}, "notes_on_the_results": {"notes": ["By Löwdin's projections, Sb1's p orbital along the axis of Vzz holds 0.57 electrons, and the two across it 0.57 each on average; Sb2's p orbital along the axis of Vzz holds 0.57 electrons, and the two across it 0.57 each on average. These counts move charge from anions to cations, so they compare only between sites with like neighbours, and to about 0.03 electron. In our tests an imbalance of under 0.2 electron followed the gradient poorly."]}, "run_times": {"this_property": ["r²SCAN single point with electric field gradients (38 atoms, 80 k-points): 33 s on 16 vCPUs (AMD EPYC).", "r²SCAN single point (38 atoms, 80 k-points): 46 s on 16 vCPUs (AMD EPYC).", "Together these used 21 vCPU-minutes."]}}